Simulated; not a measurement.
{"formula": "SnB4O7", "space_group": "Pmn2_1", "property": "point defect", "of": {"defect": "interstitial Sn"}, "method": {"name": "HSE06 supercell at one k-point, with the atoms held where r²SCAN left them after a search in PBEsol, and corrected for its size", "program": "VASP 6.6.1, with our DFT code for the band gap and the permittivities, and pydefect 0.10.1 for the correction"}, "notes": ["Charges from +4 to 0 were calculated, in a supercell of 120 atoms whose images lie 9.6 Å apart. There, at one mean-value k-point, away from Γ, VASP relaxed 19 defect structures with PBEsol, and then, with r²SCAN, the best at each charge that the defect held. A relaxation stops, often at its first step in the second functional, once it is predicted to gain under 4 meV more in the first or 8 meV in the second, and that gain is counted. One that runs out of steps may have up to 50 meV left. The size correction (after Kumagai and Oba) uses a static permittivity of 13 to 27 by axis.", "Only its likeliest places were calculated, so a lower one may have been missed. Only the nearest neighbours are listed, so longer bonds may be left out.", "The remaining notes are on the crystal's structure and ground state.", "The measured crystal that matches it was made under high pressure, and may be only metastable at normal pressure.", "The gap in r²SCAN is typically 20 to 30% too narrow, by our tests."], "caution": "Some of these results are doubtful; see the notes after them.", "values": {"host_band_gap_eV": 4.79, "stable_charges": [4, 2, 0], "further_charges_may_be_stable": true, "transition_levels": [{"charges": "+4/+2", "above_valence_band_eV": 1.89, "below_conduction_band_eV": 2.91}, {"charges": "+2/0", "above_valence_band_eV": 2.96, "below_conduction_band_eV": 1.83}]}, "structure": {"cell": {"a": 10.872, "b": 4.451, "c": 4.237}, "sites": [["Sn", "2a", 0, 0.1705, 0], ["B", "4b", 0.1227, 0.6721, 0.445], ["B", "4b", 0.2489, 0.8238, 0.9143], ["O", "2a", 0, 0.768, 0.3361], ["O", "4b", 0.1382, 0.7273, 0.7744], ["O", "4b", 0.143, 0.3591, 0.3645], ["O", "4b", 0.2189, 0.8713, 0.2684]], "relaxed_in": "r²SCAN", "starting_structure": "a measured one from the Crystallography Open Database"}, "ground_state": {"method": "r²SCAN", "program": "our DFT code", "energy_above_hull_meV_per_atom": 0, "magnetic_order": "none"}, "notes_on_the_results": {"notes": ["VASP then ran HSE06 on five of the defect's structures and on the perfect cell, with the atoms held. Those are the states that were stable in r²SCAN or might become so, and the hybrid hasn't tested any other charge. The valence-band top is the perfect cell's highest level, moved by r²SCAN's step from its k-point to the true top, and the gap of 4.8 eV is HSE06's by our DFT code. These values leave out spin–orbit coupling, which narrows the ground state's gap by 0.05 eV.", "As the Fermi level rises through the gap, the defect's charge goes from +4 to +2, then 0. (+4/+2) lies 1.89 eV above the valence-band top and 2.91 eV below the conduction-band bottom. It takes more than one electron at once (negative U), and there the charge +3 lies 0.10 eV higher. (+2/0) lies 2.96 eV above the valence-band top and 1.83 eV below the conduction-band bottom. It takes more than one electron at once, but there the charge +1 lies 0.02 eV higher, so near that a negative U isn't shown. No negative state was found to be stable in the gap.", "Counting from the valence-band top, the study from r²SCAN's energies, in the same gap, has (+4/+2) at 1.91 eV; (+2/+1) at 3.07 eV; (+1/0) at 3.10 eV.", "At a charge of +2, it has 4 O at 2.15 to 2.59 Å, and one Sn atom has moved 1.1 Å away from it. At a charge of 0, it has 4 O at 2.15 to 2.56 Å, and one Sn atom has moved 1.1 Å away from it. At a charge of +4, it has 4 O at 1.98 to 2.25 Å, and one Sn atom has moved 1.4 Å away from it.", "No run was made at a negative charge, since the search stops where PBEsol shows no level of the defect's own for more electrons, so such a state isn't ruled out.", "HSE06 often makes so wide a gap too narrow, by a few tenths of an eV or, in the widest, by over 2 eV, so levels may lie further from one edge or both than is given, and one just inside the true gap may be missed."], "on_the_method": {"known_error": "This sort of defect wasn't checked systematically, but donors' levels deeper than 0.1 eV were 0.3 eV from measured ones on average, and anion vacancies' 0.5 eV."}}, "run_times": {"this_property": ["Our DFT code, r²SCAN single point (24 atoms, 60 k-points): 15 s on 4 vCPUs (AMD EPYC).", "Our DFT code, HSE06 single point with band energies (24 atoms, 36 k-points, bands at 1 k-point): 51 s on 16 vCPUs (AMD EPYC).", "Our DFT code, r²SCAN single point with band energies (24 atoms, 147 k-points, bands at 4 k-points): 25 s on 4 vCPUs (AMD EPYC).", "Our DFT code, r²SCAN DFPT Γ-point phonons, permittivity and Born charges with their ground state (24 atoms, 60 k-points, further k-points of its own for the field's response): 56 s on 16 vCPUs (AMD EPYC).", "pydefect, finite-size charge corrections, 23 runs: 2 to 4 s each on 4 vCPUs (AMD EPYC), summing to 62 s.", "Its runs, timed or not, include those on the perfect crystal, and the semilocal search for the defect's structures."]}}